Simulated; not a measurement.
{"material": "amorphous Ti₅₃Ta₃₆Al₁₁ oxide", "family": "amorphous high-κ oxides", "design": {"base": "Ti", "second": "Ta", "second_percent": 36, "third": "Al", "third_percent": 11, "fourth": null, "fourth_percent": 0, "nitrogen": 0}, "nominal_atomic_percent": {"Al": 3.52, "O": 68.0, "Ta": 11.52, "Ti": 16.96}, "method": "One cell of this glass, which learned potentials quenched from the melt and DFT then relaxed. One cell's values scatter about the glass's. Springs kept the hot anions from pairing. So fast a quench leaves more disorder than a real glass has, and the composition may really crystallise or unmix. VASP then calculated the cells in r²SCAN+rVV10 at one k-point, without spin. A cell counts as relaxed if no force is over 0.15 eV/Å. A learned potential proposes how the ions follow a strain or a field, and directions in which it slides are pinned. That can leave one cell's modulus a fifth too high. The moduli are Voigt's averages, an upper bound. Neighbours are counted within 1.32 times the cation's usual distance to its three nearest anions, and their means are over the cations. The mean bond length averages each kind of bond's median. The formation energy is from the elements' crystals and molecules, whose runs had their own cutoff and k-meshes, with no correction. The electrons' responses are plain r²SCAN's. The spectrum is of independent electrons on a finer mesh, with the empty bands raised by HSE06's shift. Tauc's line is fitted where α is 30,000 to 200,000 per cm, and no gap is given where it ends well below the cells' lowest transitions. The index is at 633 nm, from ε∞ in a finite field, with that spectrum's dispersion.", "check_against_measurements": {"summary": "Against measurements on dense films and bulk glasses of oxides and oxynitrides, this method's mean error, and its root-mean-square error in a change, were: density 1% low and 5% (45 cases); Young's modulus 18% low and 21% (29 cases); index 1% high and 3% (34 cases); dielectric constant κ 3% low and 37% (76 cases); Tauc gap 13% low and 23% (31 cases, and 1 with no value). Over amorphous materials of all sorts, they were 1% high and 2% for 50 bond lengths, and 1% high and 13% for 53 coordination numbers. No formation energy or thermal conductivity was compared.", "properties": {"density": {"bar": "met", "least_change_taken_as_resolved": "12%"}, "Young's modulus": {"bar": "missed, with an error in a change of 21% (23% among films), against a bar of 11% and 64% for predicting no change", "least_change_taken_as_resolved": "26%"}, "refractive index": {"bar": "missed, with an error in a change of 4.1% among films, against a bar of 3.5% and 19% for predicting no change", "least_change_taken_as_resolved": "7%"}, "dielectric constant κ": {"bar": "missed, with an error in a change of 37% (45% among films), against a bar of 15% and 90% for predicting no change", "least_change_taken_as_resolved": "57%"}, "Tauc gap": {"bar": "missed, with an error in a change of 23%, against a bar of 9% and 39% for predicting no change", "least_change_taken_as_resolved": "26%"}, "mean bond length": {"bar": "missed, with an error in a change of 2.7% among films, against a bar of 2% and 22% for predicting no change", "least_change_taken_as_resolved": "4%"}, "mean coordination number": {"bar": "missed, with an error in a change of 13% (15% among films), against a bar of 10% and 69% for predicting no change", "least_change_taken_as_resolved": "17%"}}}, "atoms_in_the_cell": {"Al": 4, "O": 70, "Ta": 12, "Ti": 17}, "density_g_per_cm3": 5.127, "youngs_modulus_gpa": 84.082, "mean_coordination": 5.152, "mean_bond_length_angstrom": 1.911, "formation_energy_ev_per_atom": -3.161, "static_dielectric_constant": 15.842, "refractive_index": 2.098, "tauc_gap_ev": 4.433, "bulk_modulus_gpa": 82.415, "shear_modulus_gpa": 31.61, "electronic_dielectric_constant": 4.203, "hse06_gap_between_levels_at_gamma_ev": 4.34, "failures": [], "structure_from_the_learned_potential": {"cubic_cell_side_angstrom": 11.085, "positions_angstrom": {"Al": [[9.983, 0.942, 10.483], [2.337, 5.412, 3.234], [4.023, 8.852, 5.816], [2.0, 0.633, 0.181]], "O": [[6.008, 0.299, 3.538], [10.615, 2.59, 0.185], [7.68, 3.727, 7.872], [3.26, 4.322, 7.225], [5.158, 5.855, 0.126], [3.523, 10.803, 0.423], [8.264, 4.493, 5.349], [1.627, 4.318, 1.968], [4.557, 3.457, 1.267], [4.2, 1.593, 8.036], [3.938, 7.131, 5.674], [1.18, 2.644, 4.978], [8.693, 8.568, 2.56], [6.716, 10.273, 0.916], [1.208, 10.355, 1.312], [0.415, 10.041, 7.207], [7.19, 7.741, 4.987], [5.97, 7.818, 2.443], [8.541, 2.073, 10.226], [0.104, 4.915, 6.55], [4.474, 2.475, 3.721], [9.301, 6.311, 3.528], [1.658, 8.831, 9.916], [10.126, 3.863, 9.027], [10.915, 7.715, 5.663], [9.237, 6.071, 7.675], [6.261, 2.419, 5.93], [2.787, 4.378, 10.149], [5.175, 3.669, 9.233], [9.592, 10.832, 9.136], [4.02, 5.637, 2.649], [0.662, 0.366, 10.099], [8.535, 8.581, 10.698], [4.914, 8.526, 0.038], [1.019, 6.541, 3.379], [2.515, 0.492, 3.347], [2.941, 1.937, 10.362], [6.831, 1.222, 8.253], [8.781, 1.239, 4.358], [6.972, 6.604, 9.276], [10.253, 3.555, 3.703], [5.514, 9.324, 6.66], [11.065, 7.817, 1.242], [10.863, 1.364, 2.759], [9.49, 11.032, 0.792], [0.318, 9.234, 3.672], [5.625, 5.357, 7.259], [4.224, 0.435, 5.838], [2.966, 9.094, 7.23], [1.614, 6.729, 7.932], [5.792, 1.284, 10.761], [5.157, 10.335, 8.978], [2.795, 7.708, 1.422], [2.6, 4.856, 4.895], [7.017, 0.004, 6.068], [7.305, 4.165, 10.568], [1.722, 2.012, 1.313], [7.07, 5.466, 2.775], [9.38, 5.934, 10.405], [0.264, 0.274, 4.938], [9.552, 4.272, 1.538], [7.977, 8.559, 7.83], [3.954, 9.514, 4.219], [1.542, 2.671, 7.804], [10.477, 8.055, 8.669], [7.106, 3.045, 3.266], [4.137, 6.883, 8.908], [5.44, 4.751, 4.824], [9.106, 9.729, 5.488], [9.961, 2.508, 6.507]], "Ta": [[5.193, 10.426, 10.858], [9.177, 4.045, 10.718], [6.712, 2.413, 9.662], [5.424, 0.28, 7.331], [5.346, 3.852, 3.011], [0.098, 3.049, 1.974], [3.126, 2.977, 8.721], [8.714, 7.364, 9.321], [5.435, 5.611, 9.302], [7.42, 9.164, 6.21], [4.628, 7.154, 1.349], [10.976, 6.732, 7.191]], "Ti": [[2.906, 3.388, 0.579], [10.429, 1.941, 4.865], [0.01, 10.008, 8.934], [8.401, 9.693, 1.071], [4.21, 0.201, 4.063], [7.538, 7.265, 3.266], [4.136, 5.445, 5.939], [0.913, 11.006, 3.109], [10.735, 7.539, 3.05], [1.587, 3.757, 6.23], [2.733, 8.0, 8.559], [9.455, 4.027, 7.388], [10.853, 9.686, 5.536], [7.036, 1.383, 4.529], [8.587, 4.539, 3.471], [6.719, 4.101, 6.277], [1.455, 8.661, 0.686]]}}, "structure_relaxed_by_dft": {"cubic_cell_side_angstrom": 11.091, "positions_angstrom": {"Al": [[10.002, 0.944, 10.506], [2.345, 5.433, 3.227], [4.009, 8.859, 5.855], [2.011, 0.635, 0.199]], "O": [[6.012, 0.259, 3.523], [10.625, 2.595, 0.192], [7.695, 3.73, 7.873], [3.25, 4.336, 7.229], [5.136, 5.877, 0.108], [3.576, 10.913, 0.514], [8.278, 4.51, 5.361], [1.64, 4.327, 1.973], [4.555, 3.472, 1.264], [4.196, 1.61, 7.992], [3.895, 7.138, 5.74], [1.172, 2.648, 4.936], [8.698, 8.579, 2.585], [6.736, 10.27, 0.908], [1.254, 10.345, 1.318], [0.398, 10.073, 7.212], [7.167, 7.731, 4.986], [5.989, 7.836, 2.408], [8.562, 2.075, 10.226], [0.128, 4.923, 6.548], [4.532, 2.464, 3.723], [9.294, 6.31, 3.518], [1.649, 8.845, 9.943], [10.142, 3.846, 9.025], [10.951, 7.718, 5.652], [9.278, 6.065, 7.698], [6.263, 2.424, 5.92], [2.798, 4.391, 10.143], [5.174, 3.664, 9.232], [9.599, 10.838, 9.156], [4.035, 5.651, 2.661], [0.664, 0.357, 10.132], [8.556, 8.572, 10.715], [4.83, 8.567, 0.055], [1.023, 6.554, 3.382], [2.518, 0.498, 3.365], [2.916, 1.949, 10.355], [6.835, 1.221, 8.236], [8.768, 1.24, 4.361], [6.995, 6.585, 9.285], [10.242, 3.549, 3.714], [5.507, 9.315, 6.689], [11.031, 7.832, 1.263], [10.871, 1.358, 2.759], [9.525, 11.013, 0.805], [0.308, 9.245, 3.664], [5.627, 5.355, 7.255], [4.235, 0.395, 5.815], [2.952, 9.137, 7.262], [1.642, 6.757, 7.96], [5.822, 1.304, 10.761], [5.123, 10.37, 9.001], [2.751, 7.658, 1.44], [2.611, 4.843, 4.877], [7.001, 11.081, 6.05], [7.317, 4.174, 10.567], [1.716, 2.017, 1.32], [7.068, 5.469, 2.777], [9.412, 5.932, 10.414], [0.249, 0.261, 4.935], [9.542, 4.256, 1.559], [7.988, 8.554, 7.835], [3.938, 9.468, 4.225], [1.54, 2.659, 7.778], [10.496, 8.064, 8.667], [7.128, 3.054, 3.262], [4.17, 6.922, 8.9], [5.446, 4.762, 4.826], [9.102, 9.71, 5.467], [9.978, 2.517, 6.496]], "Ta": [[5.197, 10.465, 10.886], [9.195, 4.048, 10.727], [6.738, 2.429, 9.648], [5.424, 0.274, 7.335], [5.357, 3.875, 3.009], [0.1, 3.058, 1.989], [3.123, 2.98, 8.712], [8.735, 7.362, 9.32], [5.442, 5.612, 9.29], [7.414, 9.156, 6.209], [4.616, 7.166, 1.342], [11.016, 6.745, 7.195]], "Ti": [[2.902, 3.405, 0.578], [10.422, 1.926, 4.859], [0.011, 10.019, 8.946], [8.419, 9.685, 1.083], [4.214, 0.145, 4.044], [7.53, 7.275, 3.259], [4.122, 5.442, 5.94], [0.916, 11.006, 3.105], [10.725, 7.545, 3.076], [1.587, 3.742, 6.206], [2.754, 8.033, 8.594], [9.478, 4.036, 7.391], [10.851, 9.684, 5.543], [7.011, 1.386, 4.507], [8.588, 4.533, 3.478], [6.731, 4.105, 6.28], [1.434, 8.635, 0.702]]}}, "run_times": ["melt and quench on the learned potential PET-MAD-S 1.6 (with VASP's single points, to correct its pressure), 6 runs (97 to 103 atoms): 8,262 to 13,838 s each on 4 vCPUs (AMD EPYC).", "r²SCAN+rVV10 relaxation in VASP, 6 runs (97 to 103 atoms): 990 to 4,121 s each on 16 vCPUs (AMD EPYC, Intel Xeon).", "r²SCAN response to a field in VASP, 4 runs (97 to 103 atoms): 1,001 to 2,909 s each on 16 vCPUs (AMD EPYC, Intel Xeon).", "r²SCAN+rVV10 force constants in VASP, 4 runs (97 to 103 atoms): 676 to 1,886 s each on 16 vCPUs (AMD EPYC, Intel Xeon).", "r²SCAN+rVV10 elastic constants in VASP, 6 runs (97 to 103 atoms): 879 to 1,834 s each on 16 vCPUs (AMD EPYC, Intel Xeon).", "HSE06 levels in VASP, 4 runs (97 to 103 atoms): 216 to 411 s each on 16 vCPUs (AMD EPYC, Intel Xeon).", "r²SCAN optical spectrum in VASP, 4 runs (97 to 103 atoms): 844 to 1,207 s each on 16 vCPUs (AMD EPYC)."]}